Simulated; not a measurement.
{"formula": "Co(OH)Cl", "space_group": "P6_3mc", "property": "effective masses", "method": {"name": "r²SCAN+U+rVV10 without spin–orbit coupling or phonons, as the bare bands' conductivity masses, averaged over each edge's carriers at 300 K", "program": "The DFT code and BoltzTraP2 26.3.1"}, "notes": ["A carrier's mass is the harmonic mean over directions.", "The distance to the next band is the least at one k-point, among the states within 0.1 eV of the edge.", "The moments are held in their order, which a real crystal may have lost at 300 K. Another order, even of nearly the same energy, can halve or double a heavy mass.", "Values are capped at 50 mₑ. A heavier mass is only rough, and the interpolation's noise can make it far too light.", "These masses can depend strongly on the U, and with the same U two codes differed by a quarter in one of our tests. Real carriers in such a crystal may hop as small polarons, which are left out.", "The remaining notes are on the crystal's structure and ground state.", "In our tests on oxides, the gap in r²SCAN with a U missed measured ones by 0.5 eV on average, and was about as often too wide as too narrow.", "r²SCAN+U+rVV10 can choose the wrong magnetic order, or give one to a crystal that really has none."], "caution": "Some of these results are doubtful; see the notes after them.", "structure": {"cell": {"a": 3.367, "c": 10.059}, "sites": [["Co", "2b", "1/3", "2/3", 0], ["O", "2a", 0, 0, 0.0758], ["H", "2a", 0, 0, 0.1723], ["Cl", "2b", "1/3", "2/3", 0.3424]], "relaxed_in": "r²SCAN+U+rVV10 (U = 2.3 eV on Co)", "starting_structure": "a calculated one from the Alexandria database"}, "values": {"electron_mass_mₑ": 30, "electron_masses_by_direction_mₑ": {"in the ab plane": 24, "along c": "over 50"}, "electron_density_of_states_mass_mₑ": 16, "effective_density_of_conduction_states_at_300_K_per_cm3": 1.6e+21, "conduction_bottom_at": "A", "distance_to_the_next_conduction_band_of_its_spin_eV": 0.46, "hole_mass_mₑ": 2.6, "hole_masses_by_direction_mₑ": {"in the ab plane": 1.7, "along c": "over 50"}, "hole_density_of_states_mass_mₑ": 5.5, "effective_density_of_valence_states_at_300_K_per_cm3": 3.2e+20, "valence_top_at": "A", "distance_to_the_next_valence_band_of_its_spin_eV": 0.0}, "ground_state": {"method": "r²SCAN+U+rVV10", "program": "dft", "energy_above_hull_meV_per_atom": 29, "magnetic_order": "antiferromagnetic"}, "notes_on_the_results": {"notes": ["Electrons, whose edge lies at A: 23.7 mₑ in the ab plane and 62 along c, with a harmonic mean of 29.8. Their density-of-states mass, with all bands and valleys, is 15.8 mₑ. At the edge's own wavevector, the next band of its spin lies 1.20 eV higher. Among the states within 0.1 eV of the edge, that vertical distance falls to about 0.46 eV.", "Holes, whose edge lies at A: 1.72 mₑ in the ab plane and 170 along c, with a harmonic mean of 2.56. Their density-of-states mass, with all bands and valleys, is 5.45 mₑ. Two bands of one spin meet at the edge, to within 5 meV.", "The remaining notes are on the crystal's structure and ground state.", "The crystal lies 29 meV per atom above another structure of this formula, one built by analogy with a form of CuOHCl, in space group P2_1/c."], "on_the_method": {"known_error": "We have no test on magnets or on bands as narrow as its electrons', whose masses depend strongly on the functional and the U, and whose real carriers often hop as small polarons."}}, "run_times": {"this_property": ["r²SCAN+U+rVV10 single point with band energies, 5 runs (8 atoms, 484 k-points, spin-polarised): from 9 s (bands at 69 k-points) to 20 s (bands at 181 k-points) on 16 vCPUs, summing to 69 s.", "BoltzTraP2, band interpolation and Boltzmann transport (8 atoms, 8 bands, 335 irreducible k-points): 9 s on 4 vCPUs (Intel Xeon).", "Together these used 19 vCPU-minutes."]}}